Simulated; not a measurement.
{"formula": "Y11Co4Ga9", "space_group": "Cmmm", "property": "relaxed structure and formation energy", "method": {"name": "r²SCAN", "program": "dft", "known_error": "On magnetic metals in our tests, it missed measured formation enthalpies by 0.08 eV per atom and volumes by 2% on average. Its competing phases and elements may have used any of our builds. Put on one zero, their energies agreed within 0.13 meV per atom in nine of ten, but about one magnetic run in fifty ended in another state."}, "notes": ["A learned potential took the relaxation's first steps, and DFT finished it. No distortion of lower symmetry was looked for, except any that an order of spins or orbitals brings, so the crystal may be unstable against one.", "The hull is built from a list of measured and predicted phases of these elements, in the same method. Most of those were relaxed by a learned potential and then loosely by DFT, which in a few left the potential's cell as it was.", "In our tests the cohesive energies of 22 transition metals missed by 0.4 eV per atom on average, and a compound carries its elements' errors in proportion.", "The states at the Fermi level are averaged over about 0.1 eV.", "A label such as Y1 counts that element's sites, in the structure's order.", "The formation energy is relative to hcp Y (ferromagnetic in r²SCAN, unlike the real metal; the moments lower that metal by about 40 meV per Y atom), ferromagnetic fcc Co (lower in r²SCAN than its usual form) and α-Ga.", "Our list of phases has no other structure of this formula, so none was compared.", "r²SCAN puts the magnetic metals Cr, Fe and Co too low in energy beside many of their compounds, so one that has been made can seem unstable, most of all where that element is among its competing phases. In our tests, the formation energies of CoSb, Co₂P, Zr₂Co, HfCo₂, FeGe, FeSi and Cr₃Si lay about 0.1 to 0.2 eV per atom above measured ones, but those of Pt's alloys with Cr or Fe (CrPt₃, FePt, FePt₃ and Fe₃Pt) lay about as far below.", "r²SCAN can give a metal moments that are too large, or that the real one lacks, and can choose the wrong order."], "caution": "Some of these results are doubtful; see the notes after them.", "values": {"formation_energy_eV_per_atom": -0.503, "energy_above_hull_meV_per_atom": 107, "cohesive_energy_eV_per_atom": 4.24, "band_gap_eV": 0.0, "states_at_fermi_level_per_eV_per_atom": 0.48, "unenhanced_sommerfeld_coefficient_mJ_per_K2_per_mol_of_atoms": 1.12, "density_g_per_cm3": 6.08, "volume_Å3_per_atom": 20.96, "magnetic_order": "antiferromagnetic", "kind_of_order_is_decided_in_this_method": false, "net_moment_μB_per_formula_unit": 0.0, "dimensions_of_bonding": 3, "is_polar": false, "nearest_neighbours_Å": {"Y–Co": 2.66, "Co–Ga": 2.71, "Y–Ga": 3.01}, "neighbours": {"Y1": "8 Ga at 3.09 Å and 4 Y (2 at 3.48 and 2 at 3.54 Å) [cuboctahedron]", "Y2": "4 Co at 2.80 Å, 6 Ga (4 at 3.14 and 2 at 3.16 Å) and 6 Y (2 at 3.54, 2 at 3.65 and 2 at 3.66 Å)", "Y3": "8 Ga (4 at 3.09 and 4 at 3.44 Å) and 5 Y (2 at 3.32, 1 at 3.48 and 2 at 3.54 Å)", "Y4": "4 Co at 2.83 Å, 6 Ga (4 at 3.11 and 2 at 3.12 Å) and 6 Y (2 at 3.54, 2 at 3.66 and 2 at 3.69 Å)", "Y5": "2 Co at 2.66 Å (84° apart), 6 Ga (2 at 3.01, 2 at 3.05 and 2 at 3.34 Å) and 6 Y at 3.28 to 3.69 Å", "Co": "6 Y (2 at 2.66, 2 at 2.80 and 2 at 2.83 Å) and 3 Ga (1 at 2.71, 1 at 2.72 and 1 at 3.03 Å)", "Ga1": "4 Co at 3.03 Å and 8 Y (4 at 3.12 and 4 at 3.16 Å)", "Ga2 and Ga3": "1 Co at 2.71 to 2.72 Å, 1 Ga at 2.78 to 2.83 Å and 8 Y at 3.01 to 3.44 Å"}, "shortest_distances_of_other_pairs_Å": {"Co–Co": 3.54}, "lowest_mixture_of_other_formulas": [{"formula": "YGa", "space_group": "Cmcm", "share_of_atoms": 0.667, "formation_energy_eV_per_atom": -0.764, "structure_is_from": "the Materials Project"}, {"formula": "Y3Co8", "space_group": "Im-3m", "share_of_atoms": 0.229, "formation_energy_eV_per_atom": -0.14, "structure_is_by_analogy": true}, {"formula": "Y3Ga2", "space_group": "I4/mcm", "share_of_atoms": 0.104, "formation_energy_eV_per_atom": -0.653, "structure_is_from": "the Materials Project"}], "energy_above_that_mixture_meV_per_atom": 107}, "structure": {"cell": {"a": 13.768, "b": 20.624, "c": 3.543}, "sites": [["Y", "2a", 0, 0, 0], ["Y", "4g", 0.3102, 0, 0], ["Y", "4i", 0, 0.1688, 0], ["Y", "4i", 0, 0.3754, 0], ["Y", "8p", 0.2412, 0.1708, 0], ["Co", "8q", 0.1571, 0.3972, 0.5], ["Ga", "2c", 0.5, 0, 0.5], ["Ga", "8q", 0.1011, 0.2712, 0.5], ["Ga", "8q", 0.1523, 0.0685, 0.5]], "relaxed_in": "r²SCAN", "before_relaxation": {"source": "a calculated one from the Alexandria database", "space_group": "Cmmm", "cell": {"a": 13.76, "b": 20.583, "c": 3.586}, "sites": [["Y", "2a", 0, 0, 0], ["Y", "4g", 0.3105, 0, 0], ["Y", "4i", 0, 0.1691, 0], ["Y", "4i", 0, 0.3753, 0], ["Y", "8p", 0.2438, 0.1699, 0], ["Co", "8q", 0.1556, 0.3982, 0.5], ["Ga", "2c", 0.5, 0, 0.5], ["Ga", "8q", 0.1023, 0.27, 0.5], ["Ga", "8q", 0.1513, 0.0692, 0.5]]}}, "notes_on_the_results": {"notes": ["The relaxed crystal is itself among the listed phases, one from Alexandria.", "The magnetic order is undecided, since the lowest states are too close to rank with confidence."]}, "run_times": {"relaxation_and_ground_state": ["The learned potential PET-OMat, first guess at the structure, which DFT may not use (24 atoms): 8 s on 4 vCPUs (AMD EPYC).", "r²SCAN single point, 2 runs (24 atoms): 32 s (64 k-points, light settings) and 69 s (20 k-points, spin-polarised) on 4 vCPUs (Intel Xeon).", "r²SCAN single point, 20 runs (spin-polarised): from 28 s (24 atoms, 64 k-points, light settings) to 3.0 min (24 atoms, 168 k-points) on 16 vCPUs (Intel Xeon), summing to 26 min.", "r²SCAN relaxation, 7 runs (spin-polarised): from 69 s (24 atoms, 99 k-points, 5 steps) to 6.8 min (24 atoms, 168 k-points, 4 steps) on 16 vCPUs (Intel Xeon), summing to 21 min.", "r²SCAN single point, 3 runs (48 atoms, spin-polarised, light settings): from 3.4 min to 8.9 min (both of those: 40 k-points) on 16 vCPUs (Intel Xeon), summing to 16 min.", "r²SCAN single point with band energies (24 atoms, 168 k-points, bands at 166 k-points, spin-polarised): 4.2 min on 16 vCPUs (Intel Xeon).", "Together these used 18 vCPU-hours."]}}